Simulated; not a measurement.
{"formula": "SrLaAu10", "space_group": "Pmmm", "property": "relaxed structure and formation energy", "method": {"name": "r²SCAN", "program": "our DFT code", "known_error": "On alloys and other crystals with few anions or none in our tests, it missed measured formation enthalpies by 0.05 eV per atom and volumes by 1.5% on average. Its competing phases and elements may have used any of our builds. Put on one zero, their energies agreed within 0.13 meV per atom in nine of ten, but about one magnetic run in fifty ended in another state."}, "notes": ["A learned potential took the relaxation's first steps, and DFT finished it. No distortion of lower symmetry was looked for, except any that an order of spins or orbitals brings, so the crystal may be unstable against one.", "The values with spin–orbit coupling rest on a further run, with no atom moved. All the others leave it out. In our tests on six compounds, our DFT code and VASP differed by 0.01 eV per atom on average in the coupling's effect on the formation energy.", "The hull is built from a list of measured and predicted phases of these elements, in the same method. Most of those were relaxed by a learned potential and then loosely by DFT, which in a few left the potential's cell as it was.", "In our tests the cohesive energies of 22 transition metals missed by 0.4 eV per atom on average, and a compound carries its elements' errors in proportion.", "The states at the Fermi level are averaged over about 0.1 eV.", "A label such as Au1 counts that element's sites, in the structure's order.", "The formation energy is relative to fcc Sr (ferromagnetic in r²SCAN, unlike the real metal; the moments lower that metal by about 8 meV per Sr atom), double hcp La and fcc Au.", "Our list of phases has no other structure of this formula, so none was compared."], "values": {"formation_energy_eV_per_atom": -0.487, "energy_above_hull_meV_per_atom": 34, "cohesive_energy_eV_per_atom": 3.82, "band_gap_eV": 0.0, "states_at_fermi_level_per_eV_per_atom": 0.44, "unenhanced_sommerfeld_coefficient_mJ_per_K2_per_mol_of_atoms": 1.03, "density_g_per_cm3": 14.35, "volume_Å3_per_atom": 21.18, "magnetic_order": "none", "formation_energy_with_spin_orbit_eV_per_atom": -0.501, "band_gap_with_spin_orbit_eV": 0.0, "states_at_fermi_level_with_spin_orbit_per_eV_per_atom": 0.44, "dimensions_of_bonding": 3, "is_polar": false, "nearest_neighbours_Å": {"Au–Au": 2.78, "La–Au": 3.23, "Sr–Au": 3.25}, "neighbours": {"Sr": "18 Au (6 at 3.25 to 3.26 and 12 at 3.65 to 3.67 Å)", "La": "18 Au at 3.23 to 3.65 Å", "Au1": "8 Au (4 at 2.79 and 4 at 2.83 Å) and 4 La at 3.65 Å [icosahedron]", "Au2": "8 Au (4 at 2.83 and 4 at 2.84 Å) and 4 Sr at 3.65 Å [icosahedron]", "Au3": "9 Au (6 at 2.83 to 2.84 and 3 at 3.21 to 3.25 Å), 2 La at 3.24 Å and 1 Sr at 3.26 Å", "Au4": "9 Au (6 at 2.83 to 2.84 and 3 at 3.25 to 3.27 Å), 1 La at 3.23 Å and 2 Sr at 3.25 Å", "Au5": "8 Au at 2.78 to 2.84 Å, 2 La at 3.62 Å and 2 Sr at 3.67 Å [icosahedron]"}, "lowest_mixture_of_other_formulas": [{"formula": "SrAu5", "space_group": "P6/mmm", "share_of_atoms": 0.5, "formation_energy_eV_per_atom": -0.482, "structure_is_from": "the Materials Project"}, {"formula": "LaAu6", "space_group": "C2/c", "share_of_atoms": 0.336, "formation_energy_eV_per_atom": -0.484, "structure_is_by_analogy": true}, {"formula": "La14Au51", "space_group": "P-6", "share_of_atoms": 0.164, "formation_energy_eV_per_atom": -0.712, "structure_is_from": "the Materials Project"}], "energy_above_that_mixture_meV_per_atom": 34}, "structure": {"cell": {"a": 4.647, "b": 5.625, "c": 9.725}, "sites": [["Sr", "1a", 0, 0, 0], ["La", "1g", 0, 0.5, 0.5], ["Au", "1d", 0.5, 0, 0.5], ["Au", "1f", 0.5, 0.5, 0], ["Au", "2q", 0, 0, 0.3347], ["Au", "2r", 0, 0.5, 0.1681], ["Au", "4v", 0.5, 0.2525, 0.2533]], "relaxed_in": "r²SCAN", "before_relaxation": {"source": "a calculated one from the Alexandria database", "space_group": "Pmmm", "cell": {"a": 4.728, "b": 5.643, "c": 9.818}, "sites": [["Sr", "1a", 0, 0, 0], ["La", "1g", 0, 0.5, 0.5], ["Au", "1d", 0.5, 0, 0.5], ["Au", "1f", 0.5, 0.5, 0], ["Au", "2q", 0, 0, 0.3366], ["Au", "2r", 0, 0.5, 0.1688], ["Au", "4v", 0.5, 0.252, 0.253]]}}, "notes_on_the_results": {"notes": ["No lower state came from starting with parallel spins."]}, "run_times": {"relaxation_and_ground_state": ["The learned potential PET-MAD, first guess at the structure, which DFT may not use (12 atoms): 11 s on 4 vCPUs (AMD EPYC).", "Our DFT code, r²SCAN single point, 4 runs (12 atoms): from 13 s (140 k-points, light settings) to 28 s (140 k-points, spin-polarised, light settings) on 4 vCPUs (AMD EPYC), summing to 81 s.", "Our DFT code, r²SCAN single point (12 atoms, 360 k-points): 11 s on 16 vCPUs (AMD EPYC).", "Our DFT code, r²SCAN relaxation, 2 runs (12 atoms): 10 s (150 k-points, 4 steps) and 24 s (360 k-points, 5 steps) on 16 vCPUs (AMD EPYC).", "Our DFT code, r²SCAN single point with band energies (12 atoms, 180 k-points, bands at 170 k-points): 18 s on 16 vCPUs (AMD EPYC).", "Our DFT code, r²SCAN single point with density of states (12 atoms, 105 k-points, 840-point k-mesh for the density of states): 9 s on 16 vCPUs (AMD EPYC).", "Our DFT code, r²SCAN+SOC single point with density of states (12 atoms, 105 k-points, 840-point k-mesh for the density of states): 88 s on 16 vCPUs (AMD EPYC).", "Together these used 49 vCPU-minutes."]}}